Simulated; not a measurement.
{"formula": "Ni3(PO4)2·8H2O", "space_group": "C2/m", "property": "electronic permittivity and Born charges", "method": {"name": "HSE06 perturbation theory, with the ions held, on the structure from r²SCAN+U+rVV10 (U = 2.4 eV on Ni), in its magnetic order", "program": "dft", "known_error": "In our tests of HSE06 on 15 magnetic insulators, beside four in which it gave no value or didn't finish, the electronic permittivity was typically 6% from the measured one, and no crystal's mean error was much over 10%, except in two compounds of Eu, whose values were 20 and 51% too high, but no tested crystal was molecular or hydrogen-bonded or was made of layers or chains."}, "notes": ["The indices and the reflectance, at normal incidence, hold well below the gap and above the vibrations, and the polarisability is by Clausius and Mossotti's relation. A single permittivity is a mean over directions, and the single index and the reflectance follow from the mean electronic permittivity. The principal indices are listed lowest first, and the birefringence is their spread.", "Tensors have x along a and y in the plane of a and b, and a Born tensor is that of the atom at its site's listed position, with a row for each direction of the field. An element's sites are numbered in the structure's order.", "The structure's stability wasn't tested in HSE06.", "The remaining notes are on the crystal's structure and ground state.", "In our tests on oxides of divalent Mn or Ni, the gap in r²SCAN with a U was mostly too narrow, by up to 1.8 eV.", "r²SCAN+U+rVV10 can choose the wrong magnetic order, or give one to a crystal that really has none."], "structure": {"cell": {"a": 9.88, "b": 12.878, "c": 4.61, "beta": 104.67}, "sites": [["Ni", "2a", 0, 0, 0], ["Ni", "4g", 0, 0.3871, 0], ["H", "8j", 0.0365, 0.2162, 0.2765], ["H", "8j", 0.1248, 0.0824, 0.6389], ["H", "8j", 0.1287, 0.3018, 0.4839], ["H", "8j", 0.1887, 0.1298, 0.9592], ["P", "4i", 0.3141, 0, 0.3841], ["O", "4i", 0.1557, 0, 0.3818], ["O", "4i", 0.3967, 0, 0.7154], ["O", "8j", 0.0985, 0.1166, 0.8102], ["O", "8j", 0.1031, 0.2727, 0.2798], ["O", "8j", 0.1572, 0.3995, 0.7724]], "relaxed_in": "r²SCAN+U+rVV10 (U = 2.4 eV on Ni)", "starting_structure": "a measured one from the Crystallography Open Database"}, "values": {"electronic_permittivity": 2.67, "refractive_index": 1.64, "principal_refractive_indices": [1.612, 1.627, 1.666], "birefringence": 0.054, "reflectance_below_the_gap": 0.058, "electronic_polarisability_Å3_per_formula_unit": 24.3, "electronic_permittivity_tensor": [[2.66, 0, 0.03], [0, 2.6, 0], [0.03, 0, 2.77]], "born_charges_e": [{"site": "Ni1", "mean": 1.98, "tensor": [[2.22, 0, 0.22], [0, 1.74, 0], [0.12, 0, 2.0]]}, {"site": "Ni2", "mean": 2.07, "tensor": [[1.96, 0, -0.16], [0, 1.91, 0], [-0.15, 0, 2.34]]}, {"site": "H1", "mean": 0.6, "tensor": [[0.59, 0.24, 0.07], [0.34, 0.85, 0.12], [0.08, 0.1, 0.36]]}, {"site": "H2", "mean": 0.68, "tensor": [[0.52, -0.3, -0.41], [-0.19, 0.59, 0.34], [-0.29, 0.38, 0.93]]}, {"site": "H3", "mean": 0.61, "tensor": [[0.38, 0, 0.09], [-0.04, 0.72, 0.41], [0.06, 0.35, 0.74]]}, {"site": "H4", "mean": 0.67, "tensor": [[0.76, -0.04, 0.47], [-0.13, 0.4, -0.1], [0.47, -0.05, 0.84]]}, {"site": "P", "mean": 3.46, "tensor": [[3.74, 0, 0.11], [0, 3.0, 0], [0.1, 0, 3.63]]}, {"site": "O1", "mean": -1.82, "tensor": [[-2.58, 0, 0.05], [0, -1.13, 0], [-0.01, 0, -1.76]]}, {"site": "O2", "mean": -1.71, "tensor": [[-1.33, 0, -0.57], [0, -1.17, 0], [-0.54, 0, -2.63]]}, {"site": "O3", "mean": -1.26, "tensor": [[-1.22, 0.04, 0.02], [0.17, -1.18, 0.06], [-0.04, -0.03, -1.36]]}, {"site": "O4", "mean": -1.09, "tensor": [[-0.82, -0.02, -0.16], [-0.02, -1.38, -0.08], [-0.18, -0.03, -1.06]]}, {"site": "O5", "mean": -1.71, "tensor": [[-1.66, -0.29, 0.15], [-0.23, -1.74, 0.26], [0.17, 0.39, -1.74]]}]}, "measured": ["Measured: refractive index 1.63 (at 589 nm, least principal value).", "Measured: refractive index 1.68 (arupite, at 589 nm, greatest principal value)."], "ground_state": {"method": "r²SCAN+U+rVV10", "program": "dft", "energy_above_hull_meV_per_atom": 0, "magnetic_order": "antiferromagnetic"}, "notes_on_the_results": {"notes": ["Light that passes straight through the layers has indices of 1.627 and 1.666, which differ by 0.039."]}, "run_times": {"this_property": ["HSE06 single point (74 atoms, 9 k-points, spin-polarised): 48 s on 16 vCPUs (AMD EPYC).", "HSE06 DFPT permittivity and Born charges with their ground state (74 atoms, 9 k-points, further k-points of its own for the field's response, spin-polarised): 6.1 min on 32 vCPUs (Intel Xeon).", "Together these used 3.5 vCPU-hours."]}}